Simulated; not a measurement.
{"series": "Capture at the levels of Ta_Ga in zinc-blende GaAs", "what_changes": "the charge", "about": "These values are gathered from the members' own records, and the series may have further members that aren't given here. A pair of members is compared in the methods that have both. The methods disagree on it if two put it in opposite orders, each by more than any stated margin, and it's otherwise too close to tell if one is within that margin. Signs are counted likewise. A percentage is null where the mean size is within the margin. Agreement between methods doesn't show that they're right.", "quantities": [{"quantity": "the level above the valence band, in eV", "methods_and_checks": ["DFT, in supercells of 120 to 224 sites, with the screened hybrid HSE06, r²SCAN with 1/ε∞ of exact exchange (DD-r²SCAN), the middle-range hybrid HISS and plain r²SCAN. Each has its own band edges and its own curves, along the line between the two charges' minima. A small v is a vacancy. HSE06's levels passed their lab check, missing 55 measured ones, mostly in Si, Ge and GaN, by 0.13 eV on average (10% of the gap), while HISS's and r²SCAN's failed it. HSE06's differences within a host missed by 0.14 eV, nearly their own mean size, its only three in oxides were about 0.4 eV too shallow, and no gate oxide or silicon nitride was checked."], "members": [{"member": "(+2/+1)", "HSE06": 0.15, "DD-r²SCAN": 0.16, "HISS": 0.13, "r²SCAN": 0.05}, {"member": "(+1/0)", "HSE06": 0.56, "r²SCAN": 0.37}]}, {"quantity": "the mean of the two charges' relaxation energies, in eV", "methods_and_checks": ["DFT, in supercells of 120 to 224 sites, with the screened hybrid HSE06, r²SCAN with 1/ε∞ of exact exchange (DD-r²SCAN), the middle-range hybrid HISS and plain r²SCAN. Each has its own band edges and its own curves, along the line between the two charges' minima. A small v is a vacancy. These missed their lab check: 20 in HSE06, mostly in GaN, were too large by 0.17 eV on average (53% of their mean), as an offset and not a factor, though changes within a host were good to 28%."], "members": [{"member": "(+2/+1)"}, {"member": "(+1/0)"}]}, {"quantity": "the classical barrier to capturing an electron, in eV, where the level is in the gap and the curves give one under 2.5", "methods_and_checks": ["DFT, in supercells of 120 to 224 sites, with the screened hybrid HSE06, r²SCAN with 1/ε∞ of exact exchange (DD-r²SCAN), the middle-range hybrid HISS and plain r²SCAN. Each has its own band edges and its own curves, along the line between the two charges' minima. A small v is a vacancy. These missed their lab check: half of 16 in HSE06 were 0.12 to 2.3 eV where the measured activation energy is under 0.09, so a high one doesn't show that the real capture is slow."], "members": [{"member": "(+2/+1)", "note": "HSE06's, DD-r²SCAN's and r²SCAN's rest on an extended curve."}, {"member": "(+1/0)"}]}, {"quantity": "the classical barrier to capturing a hole, in eV, where the level is in the gap and the curves give one under 2.5", "methods_and_checks": ["DFT, in supercells of 120 to 224 sites, with the screened hybrid HSE06, r²SCAN with 1/ε∞ of exact exchange (DD-r²SCAN), the middle-range hybrid HISS and plain r²SCAN. Each has its own band edges and its own curves, along the line between the two charges' minima. A small v is a vacancy. These missed their lab check: half of 16 in HSE06 were 0.12 to 2.3 eV where the measured activation energy is under 0.09, so a high one doesn't show that the real capture is slow."], "members": [{"member": "(+2/+1)", "HSE06": 0.0, "DD-r²SCAN": 0.01, "HISS": 0.0, "r²SCAN": 0.01}, {"member": "(+1/0)", "note": "HSE06's, DD-r²SCAN's and r²SCAN's rest on an extended curve."}]}]}